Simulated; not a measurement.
{"formula": "Cu6TeSe2", "space_group": "C2/c", "property": "refractive index and optical absorption", "method": {"name": "r²SCAN by independent particles, moved to HSE06's gap, without excitons, local fields, phonons or spin–orbit coupling", "program": "dft", "known_error": "In our tests on 54 crystals with direct gaps over 1.2 eV, it missed the refractive index measured below the gap by 3% on average, while Abbe numbers were about a quarter too high, and absorption near the edge was often only half the measured."}, "notes": ["If p, d or f levels of Te form a band edge, spin–orbit coupling mixes them, which can brighten a weak or forbidden transition, though not one that parity forbids, and can shrink the spread between polarisations.", "The onsets share the error of HSE06's gap. In our tests on 80 compounds of Cu or Ag, HSE06 missed the measured gap by 0.35 eV on average, and was usually too narrow.", "Coordinates of k are in the reciprocal axes of the conventional cell.", "The remaining notes are on the crystal's structure and ground state.", "r²SCAN puts Cu's and Ag's filled d levels too high, so such a compound's gap is typically 0.6 to 1.1 eV too narrow, and can close."], "structure": {"cell": {"a": 12.254, "b": 7.42, "c": 8.099, "beta": 121.17}, "sites": [["Cu", "8f", 0.0745, 0.0061, 0.4414], ["Cu", "8f", 0.1016, 0.2266, 0.7256], ["Cu", "8f", 0.1297, 0.3256, 0.064], ["Te", "4e", 0, 0.488, 0.25], ["Se", "8f", 0.1916, 0.0655, 0.2819]], "relaxed_in": "r²SCAN", "starting_structure": "a calculated one from the Alexandria database"}, "values": {"refractive_index_at_long_wavelengths": 3.9, "electronic_permittivity": 15.2, "refractive_index_at_589_nm": 4.44, "refractive_index_at_589_nm_by_polarisation": {"at 15° from c": 3.89, "at 16° from a": 4.39, "along b": 4.99}, "birefringence_at_long_wavelengths": 0.164, "birefringence_at_589_nm": 1.102, "abbe_number": null, "onset_of_direct_absorption_at_1_per_μm_eV": 0.95, "onset_above_band_gap_eV": 0.39, "onset_of_direct_absorption_at_10_per_μm_eV": 1.44, "direct_absorption_at_589_nm_per_μm": 39, "efficiency_of_an_ideal_solar_cell_0.5_μm_thick_by_direct_absorption_percent": 13.2}, "ground_state": {"method": "r²SCAN", "program": "dft", "energy_above_hull_meV_per_atom": 87, "magnetic_order": "none"}, "notes_on_the_results": {"notes": ["Every transition is moved up by 0.42 eV, which makes the least direct gap 0.89 eV, as in HSE06. The band gap in HSE06 is 0.56 eV, and without phonons nothing is absorbed between the two.", "The transition across r²SCAN's least direct gap, at a point near k = (0.13, 0, 0.16), is weak: its Kane energy 2|p|²/m is 0.16 eV, as a mean over polarisations. The first transition at that point whose mean Kane energy is 1 eV or more lies 1.52 eV higher.", "Some polarisation reaches 1 per μm at 0.90 eV, and at 1.24 eV all of them do, a spread of 0.34 eV. The first polarisation lies at 10° from c and the last along b, 90° apart.", "Up to 8 eV, the mean ε₂, smoothed by 0.1 eV, has a peak of 18 at 2.6 eV.", "Light of 589 nm lies above the direct gap, so the index there is the real part of a complex one, which we haven't tested and which can change fast with the wavelength. The mean index doesn't rise from 656 nm to 486, where it is 4.68 and 4.03, so it has no Abbe number.", "Sunlight (AM1.5G) offers 64.3 mA/cm² above the band gap of 0.56 eV, of which a film 500 nm thick on a mirror, with no reflection at its front, absorbs 49.6 by direct transitions. With only the radiative loss of a perfect absorber with that gap, a film's efficiency would be 13.2%.", "Spin–orbit coupling, which is left out, narrows the band gap by 0.05 eV, but hardly changes the least direct one."]}, "run_times": {"this_property": ["HSE06 single point with band energies, 2 runs (18 atoms, 60 k-points): 2.0 min (bands at 7 k-points) and 5.0 min (bands at 16 k-points) on 16 vCPUs (Intel Xeon).", "HSE06 single point (18 atoms, 60 k-points): 53 s on 16 vCPUs (AMD EPYC).", "r²SCAN single point with independent-particle optics (18 atoms, 5×5×5 k-mesh, 225 bands, k·p interpolation between the k-points): 53 s on 16 vCPUs (AMD EPYC).", "r²SCAN single point with independent-particle optics (18 atoms, 5×5×5 k-mesh, 1 k-point for the optics, 22 empty bands): 47 s on 16 vCPUs (Intel Xeon).", "Together these used 2.6 vCPU-hours."]}}